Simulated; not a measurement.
{"formula": "Pb2SmAl3O8", "space_group": "Pn-3m", "property": "point defect", "of": {"defect": "Si on Al's site"}, "method": {"name": "r²SCAN supercell at one k-point, searched from several starting structures in PBEsol, corrected for its size, and set against HSE06's band edges", "program": "VASP 6.6.1, with our DFT code for the band edges and the permittivity, and pydefect 0.10.1 for the correction"}, "notes": ["Charges from +1 to −1 were calculated, in a supercell of 56 atoms whose images lie 9.5 Å apart. There, at one mean-value k-point, away from Γ, VASP relaxed ten defect structures with PBEsol, and then, with r²SCAN, the best at each charge that the defect held. A relaxation stops, often at its first step in the second functional, once it is predicted to gain under 4 meV more in the first or 8 meV in the second, and that gain is counted. One that runs out of steps may have up to 50 meV left. The size correction (after Kumagai and Oba) uses a static permittivity of 14.6.", "Only the nearest neighbours are listed, so longer bonds may be left out. In such a compound of Pb, HSE06's gap may be too wide as well as too narrow, and the levels' depths err with it. The edges' error also passes into the formation energies of charged states, and of those with a shallow or localised carrier.", "The remaining notes are on the crystal's structure and ground state.", "Sm is calculated as trivalent, with its 4f electrons held in the core, so their moment and levels are left out. Its PAW file is pslibrary's, regenerated with an added f projector that was set by agreement with VASP.", "Sm's empty 4f level may really lie below the conduction band, and narrow the gap.", "The gap in r²SCAN is usually too narrow, unless a real 4f level lies inside it.", "With spin–orbit coupling a gap in r²SCAN is usually too narrow, so it needn't be nearer the real one than the gap without.", "The ground state's values with spin–orbit coupling are our DFT code's without it, plus the changes that VASP finds in r²SCAN, since our DFT code can't add it with our PAW files that hold 4f electrons in the core."], "caution": "Some of these results are doubtful; see the notes after them.", "structure": {"origin_choice": 2, "cell": {"a": 9.506}, "sites": [["Pb", "8e", 0.3832, 0.3832, 0.3832], ["Sm", "4b", 0, 0, 0], ["Al", "12f", 0.5, 0.25, 0.75], ["O", "8e", 0.1404, 0.1404, 0.1404], ["O", "24k", 0.0928, 0.0928, 0.7642]], "relaxed_in": "r²SCAN", "starting_structure": "a measured one from the Crystallography Open Database"}, "values": {"host_band_gap_eV": 4.07, "stable_charges": [1, 0], "further_charges_may_be_stable": true, "transition_levels": [{"charges": "+1/0", "above_valence_band_eV": null, "below_conduction_band_eV": null}], "formation_energy_with_fermi_level_at_valence_band_top_eV": {"+1": -2.76, "0": null, "-1": 5.21}, "formation_energy_with_fermi_level_in_mid_gap_eV": -0.72, "growth_for_these_energies": {"favours_the_defect": "most", "chemical_potentials_from_elements_at_0_K_eV": {"Si": -4.42, "Al": -4.53}, "in_equilibrium_with": ["the phases into which the crystal would decompose, in its place", "elemental Pb", "solid Al₂O₃ from the Materials Project", "solid PbO from the Materials Project", "solid Pb₂Al₂Si₂O₉ from the Materials Project"]}, "unpaired_electrons": {"+1": 0, "0": 1}}, "ground_state": {"method": "r²SCAN", "program": "our DFT code", "energy_above_hull_meV_per_atom": 18, "magnetic_order_without_4f_moments": "none"}, "notes_on_the_results": {"notes": ["The perfect crystal gains by a distortion that a defect or a carrier set off in another calculation, so it is probably unstable at 0 K, and these numbers are for the undistorted form.", "Aligned by the mean electrostatic potential, HSE06's valence-band top lies 0.47 eV below r²SCAN's, and its conduction-band bottom 0.24 eV above r²SCAN's, whose gap is 3.37 eV with the supercell's settings. These values leave out spin–orbit coupling, which narrows the ground state's gap by 0.46 eV. The 4f electrons of Sm are held in the core, so any band edge, level or trapping that they would bring is left out. Unless it is said below, a deep level stays put while those edges move, so its depth changes by that edge's shift.", "It isn't known whether the defect can turn negative.", "At a charge of +1, it has 4 O at 1.63 Å, where Al had 4 O at 1.74 Å. At a charge of 0 the defect has the localised electron. 41% of its orbital is on one Pb, with 15% on another Pb nearby. The first Pb's 3 bonds to O, of 2.33 Å, lengthen by between 0.06 and 0.28 Å. The Pb moves 0.37 Å relative to those neighbours.", "At a charge of −1 it or the atoms near it can rearrange, but the best such structure that was found misses being stable by 0.24 eV where it comes nearest: it has 4 O at 1.63 Å, where Al had 4 O at 1.74 Å.", "These energies put the crystal 18 meV per atom above its competing phases of other formulas, which is within the functional's error, so it is taken as level with them, which narrows the chemical potentials' range or fixes them.", "The following capture's numbers are only for information, and aren't settled, since the energy of one of its two charges isn't. At a charge of 0 the defect can capture a hole from the valence-band top, which frees 3.65 eV. The atoms then move, by 5.2 amu^½ Å in mass-weighted distance, and give 0.94 eV to phonons, so the emission peaks at 2.71 eV. Of that relaxation, 0.27 eV is the correction for the cell's size, mostly for the ions' polarisation beyond it. The motion and its forces are only those within the cell. By the forces that set off that motion, the phonons' mean energy is 36 meV, and so the Huang–Rhys factor is 26. That makes the band 0.44 eV wide at half its height in the cold, and 0.56 eV at 300 K. The two states' parabolas cross 2.0 eV up, which is the classical barrier to capture without light. Any error in HSE06's gap passes into these energies.", "At a charge of 0 the electron is loosely trapped. In our tests such ones came out up to 1.1 eV deeper than in HSE06, so that charge's energy and levels aren't settled.", "These numbers aren't settled, and are only for information. With the Fermi level at the valence-band top, the formation energy came out at 0.89 eV at a charge of 0. A localised carrier's energy is from an orbital of the distorted cell without it, and moves with its band edge from r²SCAN to HSE06. Counted from the valence-band top, the runs put the level (+1/0) at 3.65 eV.", "O₂ is taken as no richer than at 1000 K and 1 bar, and all else is at 0 K. With the Fermi level less than 2.76 eV above the valence-band top its energy is below zero, so it would form until it had pushed the Fermi level back.", "The remaining notes are on the crystal's structure and ground state.", "The ground state's band edges weren't searched for again with spin–orbit coupling, so its gap with that may be too wide."], "on_the_method": {"known_error": "Twenty donors' levels were 0.15 eV from measured ones on average, but the seven deeper than 0.1 eV were 0.4 off and the worst 1.4; formation energies were 0.5 eV off for Schottky and Frenkel pairs, nearly all in halides, and a like calculation of neutral oxygen vacancies was 0.8 eV off."}}, "run_times": {"this_property": ["Our DFT code, r²SCAN single point (56 atoms, 3×3×3 k-mesh): 30 s on 4 vCPUs (Intel Xeon).", "Our DFT code, HSE06 single point with band energies (56 atoms, 2×2×2 k-mesh, bands at 1 k-point): 3.1 min on 32 vCPUs (Intel Xeon).", "Our DFT code, r²SCAN single point with band energies (56 atoms, 3×3×3 k-mesh, bands at 4 k-points): 13 s on 16 vCPUs (Intel Xeon).", "Our DFT code, r²SCAN DFPT Γ-point phonons, permittivity and Born charges with their ground state (56 atoms, 3×3×3 k-mesh): 25 min on 16 vCPUs (AMD EPYC).", "pydefect, finite-size charge corrections, 16 runs: 1 to 4 s each on 4 vCPUs (AMD EPYC), summing to 32 s.", "Its runs, timed or not, include those on the perfect crystal, and any on an element, but not those behind its hull of competing phases."]}}